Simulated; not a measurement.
{"formula": "Bi12SnO20", "space_group": "I23", "property": "electric field gradients and quadrupole couplings", "method": {"name": "r²SCAN", "program": "dft", "known_error": "In our tests on 74 crystals, 83 quadrupole couplings of various elements lay typically 10% from the measured ones, and within 25% four times in five, though small ones can be far off."}, "notes": ["The gradients are for atoms at rest. Vzz is the tensor's principal value of largest size. A coupling is the size of eQVzz/h, for the isotope's tabulated quadrupole moment Q (Stone, IAEA, INDC(NDS)-0833, 2021, and for Bi arXiv:2503.19488). A site's number counts its element's sites in the structure's order. The gradients are calculated with harder PAW data than usual, which can change the gradients at elements other than Bi by about a tenth.", "Spin–orbit coupling is left out, which can move the gradients at and beside Bi and Sn. In our tests it moved some heavy elements' by next to nothing, and Bi's in Bi₂Se₃ by over half.", "The remaining notes are on the crystal's structure and ground state.", "With spin–orbit coupling a gap in r²SCAN is usually too narrow, so it needn't be nearer the real one than the gap without."], "caution": "The crystal's structure or ground state is in some doubt; see the notes after the results.", "structure": {"cell": {"a": 10.26}, "sites": [["Bi", "24f", 0.0153, 0.1767, 0.3198], ["Sn", "2a", 0, 0, 0], ["O", "8c", 0.1888, 0.1888, 0.1888], ["O", "8c", 0.3894, 0.3894, 0.3894], ["O", "24f", 0.0119, 0.3661, 0.7455]], "relaxed_in": "r²SCAN", "starting_structure": "a calculated one from the Materials Cloud three-dimensional crystals database, as copied in the data set Massive Atomic Diversity"}, "values": {"sites": {"Bi": {"Vzz_1e21_V_per_m2": -63.2, "asymmetry": 0.18, "Vzz_axis": "at 19° to its shortest bond (to O)", "isotope": "209Bi", "quadrupole_coupling_size_MHz": 645, "highest_NQR_line_MHz": 107}, "Sn": {"Vzz_1e21_V_per_m2": 0.0}, "O1": {"Vzz_1e21_V_per_m2": -6.44, "asymmetry": 0.0, "isotope": "17O", "quadrupole_coupling_size_MHz": 3.99, "highest_NQR_line_MHz": 1.2}, "O2": {"Vzz_1e21_V_per_m2": 7.21, "asymmetry": 0.0, "isotope": "17O", "quadrupole_coupling_size_MHz": 4.46, "highest_NQR_line_MHz": 1.34}, "O3": {"Vzz_1e21_V_per_m2": 6.27, "asymmetry": 0.79, "isotope": "17O", "quadrupole_coupling_size_MHz": 3.88, "highest_NQR_line_MHz": 1.06}}}, "ground_state": {"method": "r²SCAN", "program": "dft", "energy_above_hull_meV_per_atom": 16, "magnetic_order": "none"}, "notes_on_the_results": {"notes": ["By Löwdin's projections, Bi's p orbital along the axis of Vzz holds 0.68 electrons, and the two across it 0.53 each on average. These counts move charge from anions to cations, so they compare only between sites with like neighbours, and to about 0.03 electron. So small an imbalance says little about the gradient.", "The remaining notes are on the crystal's structure and ground state.", "The ground state's band edges weren't searched for again with spin–orbit coupling, so its gap with that may be too wide.", "Without spin–orbit coupling, a wide gap in r²SCAN of an oxide of Bi is typically within about 10% of the measured edge of absorption."]}, "run_times": {"this_property": ["r²SCAN single point with electric field gradients (33 atoms, 5×5×5 k-mesh, 800 eV cutoff): 38 s on 16 vCPUs (AMD EPYC).", "r²SCAN single point (33 atoms, 5×5×5 k-mesh): 14 s on 16 vCPUs (AMD EPYC).", "Together these used 14 vCPU-minutes."]}}